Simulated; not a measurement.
{"formula": "Ba2TiSeS3", "space_group": "Immm", "property": "phonon spectrum", "method": {"name": "harmonic phonons by finite displacements in r²SCAN+rVV10", "program": "Our DFT code for the forces and phonopy 4.13 for the interpolation, with our own scripts for the force constants and sums", "known_error": "In our tests of r²SCAN, 11 of 136 crystals with a measured structure had an imaginary mode, and in 7 crystals whose lowest mode was at 20i to 73i cm⁻¹, VASP's lay within 9 cm⁻¹ of it."}, "notes": ["The force constants are from frozen waves at 5 distinct wavevectors, on a superlattice that is at least 9 Å across.", "The electrons are smeared by 0.15 eV, which weakens any anomaly that comes from the Fermi surface.", "The zone's boundary is listed only where a wave doubles the cell.", "In a metal an imaginary mode can depend on the functional: in our test on a compound without moments, one of about 70i cm⁻¹ in r²SCAN was a real 75 in PBEsol.", "The k-points can move a metal's low modes far: in our tests a denser mesh raised one by half in one metal, and made a large imaginary one real in another.", "The dispersion's lines are in the reciprocal axes of the conventional cell, and run from Γ up to the wave that doubles the primitive cell. A point with * is interpolated, which is least sure for the lowest branches, and can make a real mode imaginary. On a superlattice under 10 Å across, a low mode with * can be off by half or more, as one was in our test of HfVGe.", "A negative frequency is an imaginary one.", "Wavevectors q are in the reciprocal axes of the conventional cell."], "caution": "Some of these results are doubtful; see the notes after them.", "values": {"has_imaginary_modes": true, "most_imaginary_frequency_cm-1": -110, "most_imaginary_at": "Γ", "highest_frequency_cm-1": 406, "optical_frequencies_at_gamma_cm-1": [-110, 57, 59, 73, 80, 83, 115, 115, 119, 121, 132, 149, 151, 160, 238, 253, 288, 301], "frequencies_at_zone_boundary_cm-1": {"q = (0, 0, 1)": [-108, 32, 32, 50, 63, 67, 77, 91, 92, 93, 105, 117, 123, 129, 143, 143, 206, 253, 293, 301, 303], "q = (0, 1/2, 1/2)": [-82, 29, 56, 60, 70, 85, 89, 95, 105, 128, 134, 148, 151, 175, 183, 188, 226, 252, 287, 304, 310], "q = (1/2, 0, 1/2)": [45, 53, 55, 59, 75, 79, 91, 96, 107, 114, 131, 146, 153, 166, 182, 215, 239, 246, 247, 301, 406], "q = (1/2, 1/2, 0)": [45, 45, 56, 62, 80, 81, 82, 103, 110, 132, 149, 149, 169, 177, 203, 207, 228, 236, 300, 307, 379]}, "dispersion_cm-1": {"(ζ, 0, 0)": {"ζ = 0": [-110, 0, 0, 0, 57, 59, 73, 80, 83, 115, 115, 119, 121, 132, 149, 151, 160, 238, 253, 288, 301], "ζ = 1/4*": [37, 43, 58, 59, 66, 66, 86, 97, 100, 119, 121, 141, 151, 153, 153, 186, 200, 240, 248, 260, 359], "ζ = 1/2*": [44, 53, 56, 59, 78, 82, 89, 95, 101, 115, 133, 153, 156, 157, 182, 214, 239, 245, 250, 301, 406], "ζ = 3/4*": [46, 49, 52, 55, 62, 81, 95, 98, 101, 121, 123, 132, 147, 151, 155, 201, 213, 249, 267, 282, 359], "ζ = 1": [-108, 32, 32, 50, 63, 67, 77, 91, 92, 93, 105, 117, 123, 129, 143, 143, 206, 253, 293, 301, 303]}, "(0, ζ, 0)": {"ζ = 0": [-110, 0, 0, 0, 57, 59, 73, 80, 83, 115, 115, 119, 121, 132, 149, 151, 160, 238, 253, 288, 301], "ζ = 1/4*": [-96, 39, 39, 45, 61, 73, 88, 103, 104, 124, 127, 131, 146, 151, 155, 178, 216, 241, 248, 287, 302], "ζ = 1/2*": [-82, 29, 56, 64, 71, 78, 94, 96, 103, 128, 134, 151, 154, 166, 179, 195, 225, 254, 286, 304, 310], "ζ = 3/4*": [-95, 41, 48, 62, 68, 71, 94, 95, 105, 122, 125, 126, 146, 146, 164, 203, 222, 248, 284, 289, 303], "ζ = 1": [-108, 32, 32, 50, 63, 67, 77, 91, 92, 93, 105, 117, 123, 129, 143, 143, 206, 253, 293, 301, 303]}, "(0, 0, ζ)": {"ζ = 0": [-110, 0, 0, 0, 57, 59, 73, 80, 83, 115, 115, 119, 121, 132, 149, 151, 160, 238, 253, 288, 301], "ζ = 1/4*": [-109, 12, 12, 25, 56, 60, 72, 82, 85, 103, 115, 121, 125, 132, 148, 150, 169, 243, 253, 292, 301], "ζ = 1/2*": [-109, 22, 22, 49, 54, 62, 70, 85, 88, 91, 116, 121, 127, 129, 146, 148, 189, 253, 257, 301, 301], "ζ = 3/4*": [-108, 29, 30, 52, 63, 68, 71, 85, 89, 91, 117, 117, 123, 129, 144, 145, 202, 253, 279, 301, 306], "ζ = 1": [-108, 32, 32, 50, 63, 67, 77, 91, 92, 93, 105, 117, 123, 129, 143, 143, 206, 253, 293, 301, 303]}}, "density_of_states": {"bin_width_cm-1": 25, "percent_of_modes": [0, 7, 13, 14, 14, 9, 10, 6, 5, 8, 5, 3, 2, 1, 1, 1, 0], "percent_imaginary": 1.0}, "mean_frequency_cm-1": null, "zero_point_energy_meV_per_atom": null, "vibrational_entropy_J_per_K_mol_atoms": null, "isochoric_heat_capacity_J_per_K_mol_atoms": null}, "structure": {"cell": {"a": 4.739, "b": 4.936, "c": 15.728}, "sites": [["Ba", "4i", 0, 0, 0.3554], ["Ti", "2a", 0, 0, 0], ["Se", "2d", 0.5, 0, 0.5], ["S", "2b", 0, 0.5, 0.5], ["S", "4i", 0, 0, 0.1589]], "relaxed_in": "r²SCAN+rVV10", "starting_structure": "a calculated one from the Alexandria database"}, "ground_state": {"method": "r²SCAN+rVV10", "program": "our DFT code", "energy_above_hull_meV_per_atom": 78, "magnetic_order": "none"}, "notes_on_the_results": {"notes": ["The imaginary modes weren't calculated again with more k-points, although too few can make one where the bands are steep.", "There are imaginary modes at 3 of the 5 wavevectors that were calculated. The lowest calculated mode is 110i cm⁻¹ at Γ. It has 83% of its kinetic energy on Ti, and moves the atoms mostly along a. Ti moves furthest. So the crystal, as calculated, would distort at 0 K, unless zero-point motion prevents it. Heat can make such a structure stable, which harmonic phonons can't show.", "The sums over the modes don't count as values, since they need every mode to be real. With every imaginary mode, which is 1.0% of all, taken as a real one of the same size, the sums over the zone give a mean frequency of 149 cm⁻¹, a zero-point energy of 27.7 meV per atom, and at 298 K an entropy of 38.2 and a heat capacity of 23.6 J/(K·mol of atoms).", "It's calculated as a metal, without LO–TO splitting, so if the real crystal has a gap, the top of each band of modes may be too low.", "The remaining notes are on the crystal's structure and ground state.", "The ground state's bands, in r²SCAN+rVV10, touch or overlap only slightly, and that functional can close a real gap."]}, "run_times": {"this_property": ["Our DFT code, r²SCAN+rVV10 single point (7 atoms, 512 k-points): 31 s on 4 vCPUs (Intel Xeon).", "Our DFT code, r²SCAN+rVV10 single point, 37 runs: from 14 s (7 atoms, 512 k-points) to 56 s (14 atoms, 256 k-points) on 16 vCPUs, summing to 18 min.", "phonopy, phonon spectrum and thermal properties from given force constants (7 atoms): 1 s on 4 vCPUs (Intel Xeon).", "phonopy, phonon density of states from given force constants (7 atoms): 1 s on 4 vCPUs (Intel Xeon).", "phonopy, phonon dispersion from given force constants (7 atoms): 2 s on 4 vCPUs (Intel Xeon).", "Together these used 4.8 vCPU-hours."]}}